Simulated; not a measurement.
{"formula": "SrWO4", "space_group": "I4_1/a", "property": "relaxed structure and ground state", "method": {"name": "r²SCAN", "program": "VASP 6.6.1", "in_general": "The crystal is relaxed with density functional theory in VASP, a plane-wave PAW code, using r²SCAN, a meta-GGA functional, with spin. DFT starts from a learned potential's guess (PET-MAD or PET-OMat) where that lies near the starting structure, and from the starting structure too where the guess goes far. A few collinear magnetic orders are tried wherever a moment survives, and the relaxation keeps the starting symmetry unless such an order lowers it. All this is at 0 K, for perfectly ordered crystals, without zero-point energy, spin–orbit coupling, a Hubbard U or long-range dispersion forces. VASP gives the energies, forces and stresses, and our own optimiser moves the atoms and the cell, with the stress corrected for the finite cutoff."}, "values": {"volume_Å3_per_atom": 14.68, "density_g_per_cm3": 6.33, "formation_energy_eV_per_atom": -2.892, "cohesive_energy_eV_per_atom": 6.39, "band_gap_eV": 4.95, "least_direct_gap_eV": 4.95, "magnetic_order": "none"}, "structure": {"origin_choice": 2, "cell": {"a": 5.433, "c": 11.935}, "sites": [["Sr", "4a", 0, 0.25, 0.125], ["W", "4b", 0, 0.25, 0.625], ["O", "16f", 0.141, 0.0147, 0.7077]], "relaxed_in": "r²SCAN", "starting_structure": "a calculated one from the Materials Project", "before_relaxation": {"space_group": "I4_1/a", "origin_choice": 2, "cell": {"a": 5.44, "c": 11.94}, "sites": [["Sr", "4a", 0, 0.25, 0.125], ["W", "4b", 0, 0.25, 0.625], ["O", "16f", 0.1422, 0.0144, 0.708]]}}, "notes_on_the_results": {"notes": ["Relaxed SrWO₄: space group I4_1/a, 12 atoms in the primitive cell, 14.68 Å³ per atom, 6.33 g/cm³", "Neighbours: Sr has 8 O (4 at 2.58 and 4 at 2.62 Å) [SrO₈ triangular dodecahedron]. W has 4 O at 1.79 Å [WO₄ tetrahedron]. O has 1 W at 1.79 Å and 2 Sr at 2.58 and 2.62 Å. The shortest Sr–W distance is 3.84 Å.", "Formation energy: −2.892 eV per atom, from fcc Sr (space group Fm-3m, ferromagnetic in r²SCAN, unlike the real metal; the moments lower it by about 8 meV per atom), bcc W (space group Im-3m) and O₂ molecules.", "Cohesive energy: 6.39 eV per atom, from free atoms. The elements' own are Sr 1.79, W 7.98, O 2.81. These all leave out spin–orbit coupling, which usually lowers a free atom's energy more than a bound one's, and so would probably lower the crystal's cohesive energy by up to about 0.06 eV per atom.", "Magnetism: no moments survive from a start with parallel spins.", "Band gap (r²SCAN): 4.95 eV, direct, at Γ."]}, "run_times": {"this_calculation": ["VASP, r²SCAN single point, 2 runs (12 atoms): 2.1 min (32 k-points, spin-polarised, light settings) and 2.3 min (128 k-points) on 4 vCPUs (AMD EPYC).", "The learned potential PET-OMat, finite-difference Hessian to precondition DFT's relaxation (12 atoms): 8 s on 4 vCPUs (Intel Xeon).", "VASP, r²SCAN relaxation (12 atoms, 32 k-points, 4 steps): 6.0 min on 4 vCPUs (AMD EPYC).", "VASP, r²SCAN single point with band energies (12 atoms, 75 k-points, bands at 52 k-points): 4.5 min on 4 vCPUs (AMD EPYC).", "Together these used 60 vCPU-minutes."]}}